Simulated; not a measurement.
{"formula": "CeRhSiH", "space_group": "P4/nmm", "property": "magnetic ground state among collinear orders", "method": {"name": "r²SCAN", "program": "dft", "known_error": "On compounds of Ce, Yb and the actinides in our tests, it told rightly whether a magnet has a net moment or is an antiferromagnet in 29 of 41, and gave moments to 30 of 43 that have no magnetic order. Its competing phases and elements may have used any of our builds. Put on one zero, their energies agreed within 0.13 meV per atom in nine of ten, but about one magnetic run in fifty ended in another state."}, "notes": ["The moments are spins alone, and a site's is that within a sphere whose radius is about 0.4 of its atom's shortest bond.", "r²SCAN leaves the 4f electron of trivalent Ce at the Fermi level, which can make an insulator a metal. A partly filled 4f shell has several states in r²SCAN, and a calculation can end in one that is up to 0.1 eV per atom above the lowest.", "r²SCAN can give a metal moments that are too large, or that the real one lacks, and can choose the wrong order.", "The moment on Ce is the spin alone, without the orbital moment, which opposes the spin and is usually larger."], "caution": "Some of these results are doubtful; see the notes after them.", "values": {"magnetic_order": "antiferromagnetic", "kind_of_order_is_decided_in_this_method": true, "net_moment_μB_per_formula_unit": 0.0, "site_moments_μB": {"Ce": [0.85, -0.85]}, "list_of_orders_from_another_structure_or_filling": [{"order": "the ground state's order (spins opposed in half of the Ce–Ce pairs at 3.81 Å, half at 4.05 Å and half at 5.88 Å)", "energy_meV_per_magnetic_atom": -61}, {"order": "spins opposed in all of the Ce–Ce pairs at 3.81 Å, none at 4.05 Å and all at 5.88 Å", "energy_meV_per_magnetic_atom": -41}, {"order": "spins opposed in half of the Ce–Ce pairs at 3.81 Å, all at 4.05 Å and half at 5.88 Å", "energy_meV_per_magnetic_atom": -19.9}, {"order": "parallel spins", "energy_meV_per_magnetic_atom": 0}]}, "structure": {"origin_choice": 2, "cell": {"a": 4.053, "c": 7.8}, "sites": [["Ce", "2c", 0.25, 0.25, 0.3338], ["Rh", "2a", 0.75, 0.25, 0], ["Si", "2c", 0.25, 0.25, 0.8381], ["H", "2b", 0.75, 0.25, 0.5]], "relaxed_in": "r²SCAN", "starting_structure": "a calculated one from the Alexandria database"}, "ground_state": {"method": "r²SCAN", "program": "dft", "energy_above_hull_meV_per_atom": 0}, "notes_on_the_results": {"notes": ["By their coarse meshes of k-points, the list's energies can be several meV off.", "Spins are opposed in half of the Ce–Ce pairs at 3.86 Å and in half at 4.05 Å. The spins form alternating (102) layers, 2.8 Å apart.", "This is the lowest state found from seven collinear starts. The list's distances and energies, per Ce, are from rougher runs with fewer k-points, on the structure to which parallel spins first relaxed. With the two compared states relaxed and with the full k-points, this state lies 7.7 meV per Ce below parallel spins. The list leaves out further states, from +11.8 up.", "Parallel spins gain 63 meV per Ce by a distortion that changes the crystal's symmetry, to which an opposed order led, and the comparison allows for that. Much of that gain may come from another filling of the f orbitals, and not from the atoms' moves.", "In its magnetic order, a distortion shifts atoms by up to 0.01 Å, which is averaged out in the structure that is given.", "The list is from before parallel spins gained 63 meV per Ce, so its differences hold much of that gain, and aren't couplings of the spins."]}}